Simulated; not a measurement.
{"formula": "BaWO4", "space_group": "I4_1/a", "property": "band gap under pressure", "method": {"name": "r²SCAN, from cells of slightly less and more volume with the shape and atoms relaxed, at 0 K", "program": "dft", "known_error": "In our tests of r²SCAN on nine mostly stiff crystals without moments, the gap's dE/d ln V was on average 1.0 eV from the measured one and its dE/dP 7 meV per GPa, though a soft crystal's error per GPa can be many times that."}, "notes": ["The slopes leave out spin–orbit coupling, which can change them.", "The remaining notes are on the crystal's structure and ground state.", "In a wide-gap oxide of Ti, V, Nb, Ta, Mo or W, the gap in r²SCAN is typically 0 to 15% below the measured edge of absorption, by our tests."], "caution": "Some of these results are doubtful; see the notes after them.", "values": {"gap_slope_with_pressure_meV_per_GPa": -4.1, "gap_slope_with_log_volume_eV": 0.26, "least_direct_gap_slope_with_log_volume_eV": -0.24, "hydrostatic_bulk_modulus_GPa": 62.9}, "measured": ["The measured bulk modulus is 57 GPa, by high-pressure x-ray diffraction, on a powder (Panchal et al., arXiv:cond-mat/0310236, 2003).", "Crystals usually soften as they warm, so a modulus that is measured at room temperature tends to lie below the true one at 0 K.", "Measured: bulk modulus 57 GPa (scheelite, powder x-ray diffraction under pressure).", "Measured: bulk modulus 57 GPa.", "Measured: pressure slope of the gap 8.9 meV/GPa (scheelite, direct gap)."], "structure": {"origin_choice": 2, "cell": {"a": 5.644, "c": 12.687}, "sites": [["Ba", "4a", 0, 0.25, 0.125], ["W", "4b", 0, 0.25, 0.625], ["O", "16f", 0.125, 0.0196, 0.7036]], "relaxed_in": "r²SCAN", "starting_structure": "a calculated one from the Materials Project"}, "ground_state": {"method": "r²SCAN", "program": "dft", "energy_above_hull_meV_per_atom": 0, "band_gap_eV": 5.25, "band_gap_with_spin_orbit_eV": 5.2, "magnetic_order": "none"}, "notes_on_the_results": {"notes": ["With 2% less and more volume (steps of 0.02 in ln V), and the shape and atoms relaxed, the pressure changes by +1.32 and −1.20 GPa, which is a bulk modulus of 62.9 GPa. Each 1% of volume changes a by 0.27% and c by 0.46%.", "The r²SCAN gap changes by −5 meV when squeezed and by +6 meV when stretched, so dE/d ln V is 0.26 eV and dE/dP is −4.1 meV per GPa.", "The least direct gap changes by +6 meV when squeezed and by −3 meV when stretched, so its dE/d ln V is −0.24 eV and its dE/dP is 3.8 meV per GPa. The two sides differ, so that slope is rough.", "A slope of under 1 eV in the volume is within the method's error, so even its sign is unsure."]}, "run_times": {"this_property": ["r²SCAN relaxation in a fixed cell, 7 runs (12 atoms, 200 k-points): from 6 s (1 step) to 20 s (2 steps) on 16 vCPUs, summing to 83 s.", "r²SCAN single point with band energies, 3 runs (12 atoms, 4×4×4 k-mesh, bands at 44 k-points): 20 to 24 s each on 4 vCPUs (Intel Xeon), summing to 67 s.", "Together these used 27 vCPU-minutes."]}}